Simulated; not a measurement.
{"film": "amorphous In–W–Zn oxide (In:W:Zn = 3:1:2)", "defect": "an oxygen vacancy", "series": "Oxygen vacancies in amorphous In–W–Zn oxide (In:W:Zn = 3:1:2), from site to site", "method": "Plane-wave PAW DFT in our DFT code, at the one k-point (¼, ¼, ¼) and at the film's own fixed lattice. r²SCAN found the structures, with the middle of a smooth cutoff at 330 eV in the searches and then at 540 eV. HSE06, DD-PBE0 and HISS are single points at those structures, at 510 eV. DD-PBE0 has 1/ε∞ = 0.254 of exact exchange, by the film's calculated ε∞, and HISS is a double range-separated hybrid. An even number of electrons was relaxed without spin, and then tested for a lower magnetic state in r²SCAN, but in the hybrids' single points only at saddles with a narrow gap, and where W has about a fifth or more of r²SCAN's highest filled level. \"HSE06, relaxed\" is no single point, but has each structure converged again in HSE06. At each charge DFT relaxed starting structures about the site, and for a full shell that stayed there a learned potential proposed more. The lowest form at the site was taken, which needn't be the lowest in the cell. Where hops were searched, it then settled, step by step, into any lower minimum that it reaches with its electrons kept, either over less than 0.2 eV or, if that minimum is no hop away, by a way no higher than its lowest hop. Values are for the settled form unless they say otherwise. No search was made for single electrons on one or two W ions, which r²SCAN may not hold. A vacancy lies at that O site of the perfect film which is left over when all O are matched to those by the least movement, so it can move while trapped electrons stay on some of the same metals. An ionised one often settles at another site, and its main level then includes that move. Annealing, which wasn't done, would let an ionised one find lower sites and the glass close up further about it, and so raise its levels. Where no other start held two electrons, some moved metals or an O by 1 to 3 Å to make room for them, and how fast such a form arises is unknown. A formation energy has the Fermi level at the conduction edge, counts O from ½O₂ and H from ½H₂ at rest, and has Kumagai and Oba's correction for a charge's images. A level (q/q′) is the Fermi level at which those charges tie. Levels are counted from the same method's conduction edge in the perfect cell, with its atoms at rest, so a negative one is in the gap and a positive one in the band. That edge is at Γ, from a 2×2×2 mesh. Electrons that spread over more than a quarter of the atoms are the band's, and give no value. Atoms' shares and charges, lengths and harmonic wavenumbers are r²SCAN's. A free energy adds the ideal gas and three modes for each atom that comes or goes, and no other change in the film's vibrations or edges. To see whether the glass itself had relaxed, each full shell's form was undone, with any missing O put back in the best of up to 25 holes. A form one hop away wasn't, and may include such a gain. It's the end of one of the lowest few hops, and others may end lower. A metal counts as bonded to O and to H within 2.65 and 2.45 Å for In, 2.55 and 2.25 Å for W and 2.5 and 2.25 Å for Zn. A bond to O is broken or made if it passes that by 0.15 Å on both sides. Coordinates are in Å from the O, the vacant site, the H or the middle of two H.", "film's_making": "The film is modelled by 6 cubic and periodic cells of 155 atoms, with no surface and no hydrogen of their own. They're fully oxidised (In at +3, W at +6, Zn at +2), so no cation dopes them, and they have no carriers. A learned potential cooled each from a melt, at 30 K/ps from 1,900 to 700 K, at no pressure. Its cations began mixed at random, and cells so small can't show whether they would separate. r²SCAN relaxed the cells to zero pressure, though a cube keeps a shear stress, mostly of 1 to 2 GPa, and aged them: it put a vacancy (neutral, and +2) or a proton at each O, or a hydride beside each metal atom, relaxed, undid that and relaxed again, and kept forms that were over 0.04 eV lower with no O–O or metal–metal bond. A wider search can still find lower ones. A sputtered or ALD film isn't made so, and its structure may differ.", "known_errors": "A random sample of defects was repeated, across some tens of amorphous oxides of In or Sn with various other cations. At the same structures, 34 r²SCAN levels differed in VASP by 0.03 eV, and 70 formation energies by 0.05 (root mean squares; 2 and 4% of the gap). From each method's conduction edge, 136 levels lay on average 0.53 eV higher in r²SCAN than in the RPA with G₀W₀'s edge, and 0.38 higher in HSE06 (20 and 14% of G₀W₀'s gap). DD-PBE0's and HISS's differed from the RPA's by 2 and 4% of it (root mean squares), though their gaps are 19 and 23% wider. None of those was a one-electron level, or that of a hydroxyl's own search. The following tests are of the same methods in amorphous In–Ga–Zn oxides, and not in this film. At 34 sites r²SCAN's search was repeated with twice the effort and another seed. Of their 60 forms, 49 kept their energy within 0.05 eV. Seven came out lower, by up to 0.4 eV (about 30% of r²SCAN's gap), and four higher, by up to 0.75. Forms in five compositions were relaxed again in cells eight times as large, in r²SCAN at the lower cutoff and with no new search. Some bare vacancies then gave their electrons to the band, and fell by 0.4 to 1.5 eV (30% of r²SCAN's gap or more), so the small cell can hold forms that a film wouldn't. They were all three neutral ones whose filled level lay within 0.3 eV of the conduction edge, three of 13 from there to 0.7, and seven of nine at +1 within 0.6, but none of 13 deeper forms. With electrons kept at the defect, 39 levels moved by 0.05 eV (root mean square; 4% of that gap), and 81 formation energies by 0.06, but 20 others, in which more than five atoms move over 0.5 Å, by 0.18 (15%). Where the ionised vacancy barely stays at its site, how far it settles depends on the search. ", "lab_check": "Nothing that this method gives for defects in this film has been checked against measurements. Against six measured amorphous oxides with Sn or Mg, HSE06's gaps were on average 31% too narrow, and HISS's and DD-PBE0's 12 and 15% off (root mean squares). What follows is of the same method in oxides of In, Ga and Zn alone. We found no measured thermodynamic level or formation energy of this defect in an amorphous film, so those and their trends with composition are unchecked. In crystalline ZnO, each method makes the vacancy deep, with no stable +1 charge, as is observed. Its filled level's depth there was 32% (1.0 eV) less than its absorption peak's energy in HSE06, which misses our bar of 0.8 eV, and 9 to 11% less in DD-PBE0 and HISS. With no bar set, 53 neutral vacancies' filled levels in amorphous InGaZnO₄ were compared with the mean optical depths of states in two sorts of transistor, which were put down to vacancies only by comparison with DFT. On average HSE06's were 17 and 31% too shallow, DD-PBE0's 36 and 13% too deep, and HISS's within 15%. HSE06's gap of amorphous InGaZnO₄ is 21% under measured ones, and DD-PBE0's and HISS's are 8 to 9% over.", "cell": {"atoms": "In30 W10 Zn20 O95", "side_Å": 12.55, "film's_density_g/cm³": 6.67}, "site": "cell 6, site 67 (In2Zn), an O that was chosen at random, apart from its cell's others", "that_O_in_the_perfect_film": {"its_metals_(and_how_many_O_each_has)": "Zn at 1.90 Å (4 O), In at 2.06 Å (5 O), In at 2.11 Å (6 O)", "Bader_charge_e": -1.28, "electron's_potential_energy_over_the_mean_at_O_eV": 0.63, "atoms_within_3.5_Å_xyz": "O 0.00 0.00 0.00; Zn -0.42 1.79 -0.49; In -1.49 -1.43 0.03; In 2.09 0.24 -0.02; O 1.47 2.35 -0.21; O 2.00 0.25 -2.24; O -2.50 0.28 -1.71; O 0.98 -1.02 2.75; O -0.50 -2.91 1.05; O -3.00 -0.27 0.90; O -0.61 1.79 -2.60; O 2.70 -1.71 0.68; O 2.45 1.19 1.95; O 1.20 -2.45 -1.95; O -1.67 2.95 0.41; O -0.38 -0.60 -3.39; In 1.32 -3.19 0.23; O -1.49 -2.52 -1.91"}, "cell's_gap_eV": {"r²SCAN": 1.95, "HSE06": 3.04, "DD-PBE0": 3.79, "HISS": 3.93, "HSE06, relaxed": 3.1}, "calculated_static_permittivity_in_the_correction": 18.7, "charges": [{"charge": "+2", "starting_structures": "31, of which 3 went to another place or bonding", "film's_change": {"furthest_move": "O by 1.59 Å", "move_over_0.5_Å": "3 O, 1 Zn and 2 In", "bonds_broken": "5 In–O and 3 Zn–O", "bonds_made": "3 In–O and 3 Zn–O"}, "atoms_within_3.5_Å_xyz": "O -1.60 0.43 0.58; Zn -0.30 1.83 0.62; In -1.55 -1.43 -0.38; In 2.50 0.40 -0.19; O 1.45 2.20 -0.08; O 1.69 0.22 -2.11; O -0.38 -2.62 0.75; O 0.98 -0.84 2.57; O 2.75 -1.61 0.49; O -2.65 -0.25 -1.83; O -0.89 1.65 -2.73; O 0.39 2.38 2.47; In 1.43 -3.17 0.03", "formation_energy_eV": {"r²SCAN": 3.9, "HSE06": 4.1, "DD-PBE0": 4.81, "HISS": 5.23, "HSE06, relaxed": 4.16}, "of_which_the_images'_correction_in_r²SCAN_eV": 0.29, "a_lower_form_one_hop_away": {"hop": "the vacancy moves", "barrier_in_r²SCAN_eV": 0.87, "formation_energy_eV": {"r²SCAN": 3.58, "HSE06": 3.82, "DD-PBE0": 4.52, "HISS": 4.82, "HSE06, relaxed": 3.89}}}, {"charge": "+1", "starting_structures": "6, of which 4 gave electrons to the conduction band", "trapped_electrons": {"of_the_highest_filled_level": "In with 5 O has 23% (and gains 0.39 e), Zn with 4 O has 11% (and gains 0.12 e), In with 5 O has 5% (and gains 0.11 e)", "closest_of_those_metals": "Zn–In at 3.23 Å, against 2.99 in the perfect film"}, "film's_change": {"furthest_move": "In by 0.51 Å", "move_over_0.5_Å": "1 In", "bonds_broken": "2 In–O", "bonds_made": "2 In–O and 1 Zn–O"}, "trapped_electrons'_Kohn–Sham_level_eV": {"r²SCAN": -0.65, "HSE06": -1.09, "DD-PBE0": -1.78, "HISS": -1.5, "HSE06, relaxed": -1.1}, "formation_energy_eV": {"r²SCAN": 4.43, "HSE06": 4.51, "DD-PBE0": 4.89, "HISS": 5.4, "HSE06, relaxed": 4.52}, "of_which_the_images'_correction_in_r²SCAN_eV": 0.09}, {"charge": "0", "starting_structures": "28, of which 3 gave electrons to the conduction band", "trapped_electrons": {"of_the_highest_filled_level": "In with 3 O has 21% (and gains 0.86 e), Zn with 3 O has 15% (and gains 0.37 e)", "closest_of_those_metals": "In–Zn at 2.58 Å, against 3.44 in the perfect film"}, "film's_change": {"furthest_move": "In by 1.05 Å", "move_over_0.5_Å": "3 In, 1 Zn and 1 O", "bonds_broken": "6 In–O, 1 W–O and 2 Zn–O", "bonds_made": "3 In–O and 1 Zn–O"}, "atoms_within_3.5_Å_xyz": "In -0.82 -0.70 0.41; Zn -0.20 1.81 0.38; In 2.42 0.36 -0.31; O 0.70 -0.87 2.41; O 1.58 2.30 -0.22; O -0.55 -2.70 0.82; O -2.85 -0.25 0.94; O 1.88 0.31 -2.36; O -2.56 0.30 -1.83; O 2.69 -1.63 0.48; O 0.35 2.37 2.34; O 2.64 1.13 1.79; In 1.27 -3.16 0.05; O -0.68 1.72 -2.91; O 1.03 -2.58 -2.05", "trapped_electrons'_Kohn–Sham_level_eV": {"r²SCAN": -1.68, "HSE06": -2.36, "DD-PBE0": -3.08, "HISS": -2.94, "HSE06, relaxed": -2.42}, "formation_energy_eV": {"r²SCAN": 3.46, "HSE06": 3.18, "DD-PBE0": 3.19, "HISS": 3.64, "HSE06, relaxed": 3.16}, "a_lower_form_one_hop_away": {"hop": "the vacancy moves", "barrier_in_r²SCAN_eV": 0.54, "formation_energy_eV": {"r²SCAN": 2.86, "HSE06": 2.71, "DD-PBE0": 2.74, "HISS": 3.22, "HSE06, relaxed": 2.72}}}], "level_(+2/0)_from_the_conduction_edge_eV": {"r²SCAN": -0.22, "HSE06": -0.46, "DD-PBE0": -0.81, "HISS": -0.8, "HSE06, relaxed": -0.5}, "that_level_with_the_lower_forms_one_hop_away_eV": {"r²SCAN": -0.36, "HSE06": -0.56, "DD-PBE0": -0.89, "HISS": -0.8, "HSE06, relaxed": -0.59}, "stable_charge_at_the_conduction_edge,_before_any_hop": {"r²SCAN": "0", "HSE06": "0", "DD-PBE0": "0", "HISS": "0", "HSE06, relaxed": "0"}, "those_methods_agree_on_it": true, "levels_with_every_charge_at_the_chosen_site_eV": {"(+2/+1)": {"r²SCAN": 0.53, "HSE06": 0.41, "DD-PBE0": 0.08, "HISS": 0.17, "HSE06, relaxed": 0.36}, "(+1/0)": {"r²SCAN": -0.97, "HSE06": -1.33, "DD-PBE0": -1.69, "HISS": -1.76, "HSE06, relaxed": -1.37}}, "correlation_energy_U_there,_the_second_electron's_level_less_the_first's_eV": {"r²SCAN": -1.5, "HSE06": -1.75, "DD-PBE0": -1.77, "HISS": -1.93, "HSE06, relaxed": -1.73}, "repeats": [{"method": "Exact exchange with RPA correlation in our DFT code, on r²SCAN's orbitals, with a screening cutoff of 200 eV and at the same k-point and structures. The program warns of so coarse a mesh, but in one InGaZnO₄ cell a 2×2×2 one moved a level and two barriers by under 0.01 eV (about 1% of a barrier). The gap and the edge are G₀W₀'s, on r²SCAN, with a 2×2×2 mesh and a screening cutoff of 100 eV, and the images' correction is r²SCAN's.", "cell's_gap_eV": 3.29, "level_(+2/0)_from_the_conduction_edge_eV": -0.75}], "notes": ["At charge +2, the film doesn't go back once the defect is undone, but in r²SCAN stays 0.06 eV over where it began.", "At charge 0, the film doesn't go back once the defect is undone, but in r²SCAN stays 0.06 eV over where it began."], "note_on_the_runs": "A run of rough relaxations has up to four, with the time of all and the steps of the longest.", "run_times": ["rough r²SCAN relaxations of a search, in our DFT code, 38 runs (154 to 155 atoms): 116 to 1,664 s each on 4 vCPUs (AMD EPYC, AMD EPYC 9755, Intel Xeon).", "relaxations with a learned potential, and not DFT, 2 runs (154 atoms): 8 to 10 s each on one shared H100.", "r²SCAN relaxation and single point, in our DFT code, 6 runs (154 to 155 atoms): 216 to 721 s each on 8 vCPUs (AMD EPYC, Intel Xeon).", "single points in HSE06, DD-PBE0, HISS, with the search for lower states, in our DFT code, 4 runs (154 to 155 atoms): 42 to 194 s each on one H100.", "HSE06 relaxation and single point, in our DFT code, 4 runs (154 to 155 atoms): 22 to 58 s each on one H100.", "the molecule O₂ in each method, in our DFT code (2 atoms): 59 s on one H200.", "r²SCAN force constants by finite differences, in our DFT code (155 atoms): 217 s on 8 vCPUs (AMD EPYC).", "single point with r²SCAN, then GW, in our DFT code (155 atoms): 40 s on one H100.", "single point with r²SCAN, then the RPA, in our DFT code, 2 runs (154 atoms): 82 to 90 s each on one H100.", "single points in r²SCAN, HSE06, DD-PBE0, HISS, with the search for lower states, in our DFT code (155 atoms): 126 s on one H100.", "single points in HSE06, with the search for lower states, in our DFT code (155 atoms): 41 s on one H100."]}